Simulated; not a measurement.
{"formula": "CsP3O8", "space_group": "P-3", "property": "relaxed structure and formation energy", "method": {"name": "r²SCAN", "program": "dft", "known_error": "On oxides and halides in our tests, it missed measured formation enthalpies by 0.07 eV per atom and volumes by 1% on average. Its competing phases and elements may have used any of our builds. Put on one zero, their energies agreed within 0.13 meV per atom in nine of ten, but about one magnetic run in fifty ended in another state."}, "notes": ["A learned potential took the relaxation's first steps, and DFT finished it. No distortion of lower symmetry was looked for, except any that an order of spins or orbitals brings, so the crystal may be unstable against one.", "The hull is built from a list of measured and predicted phases of these elements, in the same method. Most of those were relaxed by a learned potential and then loosely by DFT, which in a few left the potential's cell as it was.", "A label such as P1 counts that element's sites, in the structure's order.", "The formation energy is relative to bcc Cs, black P (measured enthalpies usually start from red P or else from white P, which lies higher) and O₂ molecules.", "The gap in r²SCAN is typically 20 to 30% too narrow, by our tests."], "values": {"formation_energy_eV_per_atom": -2.255, "energy_above_hull_meV_per_atom": 10, "cohesive_energy_eV_per_atom": 5.05, "band_gap_eV": 5.99, "gap_is_direct": false, "least_direct_gap_eV": 6.09, "density_g_per_cm3": 3.53, "volume_Å3_per_atom": 13.85, "magnetic_order": "none", "dimensions_of_bonding": 3, "is_polar": false, "nearest_neighbours_Å": {"P–O": 1.48, "Cs–O": 3.08}, "neighbours": {"Cs": "6 O at 3.08 Å [CsO₆ octahedron, angles 85 to 95°; 6 more O at 3.89 Å]", "P1": "6 O at 1.69 Å", "P2": "4 O (1 at 1.48 and 3 at 1.56 Å)", "O1": "1 P at 1.48 Å and 3 Cs at 3.08 Å", "O2": "2 P at 1.56 and 1.69 Å (140° apart)"}, "lowest_mixture_of_other_formulas": [{"formula": "Cs2P4O11", "space_group": "P1", "share_of_atoms": 0.708, "formation_energy_eV_per_atom": -2.325, "structure_is_from": "our own calculations"}, {"formula": "P2O5", "space_group": "Pnma", "share_of_atoms": 0.292, "formation_energy_eV_per_atom": -2.118, "structure_is_from": "the Materials Project"}], "energy_above_that_mixture_meV_per_atom": 10}, "structure": {"cell": {"a": 4.552, "c": 9.261}, "sites": [["Cs", "1a", 0, 0, 0], ["P", "1b", 0, 0, 0.5], ["P", "2d", "1/3", "2/3", 0.3324], ["O", "2d", "1/3", "2/3", 0.1728], ["O", "6g", 0.0472, 0.3218, 0.3929]], "relaxed_in": "r²SCAN", "before_relaxation": {"source": "a calculated one from the Open Quantum Materials Database", "space_group": "P-3", "cell": {"a": 4.523, "c": 9.005}, "sites": [["Cs", "1a", 0, 0, 0], ["P", "1b", 0, 0, 0.5], ["P", "2d", "1/3", "2/3", 0.326], ["O", "2d", "1/3", "2/3", 0.161], ["O", "6g", 0.0388, 0.3212, 0.3889]]}}, "notes_on_the_results": {"notes": ["Through its 6 O, P1 shares corners with 6 P (P–O–P 140°). Through its 4 O, P2 shares corners with 3 P (P–O–P 140°). That count leaves out Cs.", "Learned potentials relaxed some other structures of this formula and put them higher, and DFT didn't calculate them. The nearest is in space group C2/c, and is estimated to lie about 80 meV per atom higher.", "The relaxed crystal is itself among the listed phases, one from OQMD.", "No moments survive from a start with parallel spins.", "The band gap is indirect, from A to Γ. The least direct gap lies at Γ."]}, "run_times": {"relaxation_and_ground_state": ["The learned potential PET-MAD, first guess at the structure, which DFT may not use (12 atoms): 11 s on 4 vCPUs (AMD EPYC).", "r²SCAN single point, 2 runs (12 atoms): 8 s (75 k-points, spin-polarised) and 10 s (243 k-points) on 4 vCPUs (Intel Xeon).", "r²SCAN relaxation (12 atoms, 75 k-points, 6 steps): 10 s on 4 vCPUs (AMD EPYC).", "r²SCAN single point with band energies, 2 runs (12 atoms, 75 k-points): 4 s (bands at 6 k-points) and 11 s (bands at 69 k-points) on 4 vCPUs.", "Together these used 3.6 vCPU-minutes."]}}